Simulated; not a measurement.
{"formula": "K2OsO2(OH)4", "space_group": "I4/mmm", "property": "band gap", "method": {"name": "HSE06, without phonons or spin–orbit coupling, but for the values that name the coupling", "program": "dft", "known_error": "In our tests on 13 compounds of Ru, Rh or Os without moments, to which it gave under 2.3 eV, HSE06's gap was always wider than the measured one, by 0.35 eV on average."}, "notes": ["The change that spin–orbit coupling makes to the gap is from HSE06 made self-consistent with it.", "Coordinates of k are in the reciprocal axes of the conventional cell."], "values": {"band_gap_eV": 1.79, "gap_type": "direct", "valence_top_at": "zone-boundary point k = (0.5, 0.5, 0)", "conduction_bottom_at": "zone-boundary point k = (0.5, 0.5, 0)", "least_direct_gap_eV": 1.79, "band_gap_with_spin_orbit_eV": 1.87, "gap_type_with_spin_orbit": "indirect", "least_direct_gap_with_spin_orbit_eV": 1.97}, "structure": {"cell": {"a": 6.366, "c": 6.841}, "sites": [["K", "4d", 0, 0.5, 0.25], ["Os", "2a", 0, 0, 0], ["O", "4e", 0, 0, 0.2594], ["O", "8h", 0.2198, 0.2198, 0], ["H", "8h", 0.3261, 0.3261, 0]], "relaxed_in": "r²SCAN", "starting_structure": "a calculated one from the Materials Project"}, "ground_state": {"method": "r²SCAN", "program": "dft", "energy_above_hull_meV_per_atom": 250, "band_gap_eV": 0.47, "band_gap_with_spin_orbit_eV": 0.52, "magnetic_order": "none"}, "run_times": {"this_property": ["HSE06 single point with band energies, 2 runs (13 atoms): 8 s (3×3×3 k-mesh, bands at 2 k-points) and 18 s (5×5×5 k-mesh, bands at 4 k-points) on 16 vCPUs (AMD EPYC).", "HSE06+SOC single point with band energies (13 atoms, 3×3×3 k-mesh, bands at 2 k-points): 34 s on 16 vCPUs (AMD EPYC).", "Together these used 16 vCPU-minutes."]}}